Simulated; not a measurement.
{"material": "amorphous SiO₂/largely crystalline HfO₂ with an oxide layer of 75% Y and 25% Ge", "family": "dipole layers between amorphous silica and largely crystalline hafnia", "design": {"dopant": "Y", "codopant": "Ge", "share": 25}, "added_cations_1e14_per_cm2": {"Ge": 1.81, "Y": 5.44}, "method": "Learned potentials made this structure. NEP89 quenched the two films, and PET-MAD relaxed them, and then, with every mass set to 25 u, melted the middle of the stack at 5000 K, held it at 3200 K for 4.5 ps, cooled it to 1400 K in 9 ps and then to 100 K, and relaxed it. r²SCAN at 500 eV (PAW, Γ point, dipole correction) then relaxed it for up to 12 steps, towards 0.12 eV/Å. Atoms tagged 0 stayed where the potentials put them, and those tagged 2 moved as one body. The undoped stacks' and crystalline oxides' values were calculated beforehand in the DFT code, with the same PAW files. A threshold shift is the vacuum step of a blank, which is the same stack with a layer of HfO₂, less this stack's.", "check_against_measurements": "This method missed its check: for six elements, differences between mean shifts were 0.32 V off, where 0.25 was allowed and predicting no change gives 0.44. That supports a large change's direction, and not its size. The other quantities are unchecked. No measured shift was compared for Ge. Measured with Y alone, in other stacks: −0.14 V for 0.1 nm of its oxide, and −0.22 V for 0.7 nm (Zheng et al., IEEE Transactions on Electron Devices, 2022).", "limits": "There is no silicon channel, gate metal or fixed charge, and the layer was put at the interface by hand. The potentials have no explicit long-range electrostatics. PET-MAD's energies favour large dipoles more than r²SCAN's do, so it probably exaggerates differences between layers. The slab's free faces can set its gap. The melt's height is fixed by an assumed volume for each oxide, which the added thickness mostly repeats.", "note": "This is one small glass. Its step scatters from glass to glass by 0.6 to 1.2 V, depending on the layer, so only the mean of many is a prediction. A state's shares are as the DFT code divides it among the atoms, and another division would give other shares.", "zero_of_the_shifts": "The blank only adds HfO₂ to HfO₂, which should shift nothing, yet its vacuum step lies 0.26 ± 0.05 V from that of the stack with no layer, for an unknown cause. So the zero of these shifts is unsure by about that much, and those from the blank were mostly more negative than the measured ones.", "threshold_shift_of_all_cells_V": {"mean": -0.322, "standard_error": 0.075, "cells": 128, "mean_from_the_stack_with_no_layer": -0.057}, "r2SCAN": {"vacuum_step_hafnia_less_silica_eV": -1.45, "slab_gap_eV": 4.027, "highest_filled_state_shares": {"Si": 0.0, "O": 0.95, "Hf": 0.04, "Y": 0.01, "Ge": 0.0}, "lowest_empty_state_shares": {"Si": 0.0, "O": 0.39, "Hf": 0.61, "Y": 0.0, "Ge": 0.0}, "threshold_shift_V": -0.391, "largest_force_left_eV_per_angstrom": 0.117, "dopants": {"Ge": {"effective_coordination_number": 3.88, "oxygen_bond_angstrom": 1.747, "share_of_its_oxygens_on_Si": 0.38, "share_of_its_oxygens_on_Hf": 0.5}, "Y": {"effective_coordination_number": 5.34, "oxygen_bond_angstrom": 2.286, "share_of_its_oxygens_on_Si": 0.38, "share_of_its_oxygens_on_Hf": 0.73}}, "Si_O_Si_bridges": 42, "oxygens_on_one_Si": 12, "O_O_bonds": 0}, "structure_from_the_learned_potentials": {"cell_angstrom": [10.5, 10.5, 29.0], "elements": "Si O O O O Si Si O O O Si O Si O O Si Si O Si Si O O O O O O O Si O O Si O O O O O O O Si O Si Si O O Si O Si O O O O Si O O O O Si O O O Si O O Si O O Si O O Si Si Si O O O O Hf O O Hf Hf O O O O O Hf O O O O O Hf O O O Hf O O O O O O Hf O O Hf Hf Hf O O O O O Hf O O Hf Hf Hf O O Hf O O Hf O O O O Hf Hf O O Hf O Hf O Hf Hf O Hf Hf O O Y O O Y Y Ge O Ge Y O O Y O O O O O O O Y", "tags": "111110100100100011010101010011010011110010011010100100100001111001011011112111211211121112121122212211112122121221111112222221212122112222122222111111111111111111111", "positions_angstrom": [[9.288, 1.975, 13.095], [8.45, 9.295, 12.709], [5.908, 10.208, 12.726], [6.448, 5.164, 14.911], [7.898, 5.414, 12.574], [1.683, 9.349, 5.773], [9.295, 6.633, 9.519], [3.358, 4.165, 8.369], [4.925, 0.256, 5.531], [8.792, 7.759, 10.558], [9.61, 0.079, 5.957], [5.833, 0.377, 7.997], [1.425, 6.94, 13.769], [0.012, 7.313, 8.649], [5.95, 8.423, 5.201], [5.747, 9.278, 8.267], [7.327, 2.388, 9.637], [4.066, 4.281, 11.381], [7.364, 8.308, 6.045], [4.64, 2.92, 10.662], [2.105, 6.207, 7.616], [2.101, 5.673, 12.944], [8.967, 1.576, 5.779], [1.682, 0.369, 14.529], [4.511, 8.769, 7.322], [5.481, 8.634, 9.744], [7.072, 8.589, 7.629], [4.584, 9.181, 5.728], [7.147, 0.978, 10.458], [0.714, 8.839, 16.586], [1.116, 0.447, 8.078], [3.704, 6.001, 16.411], [8.209, 4.13, 6.47], [3.106, 8.949, 5.05], [7.765, 7.324, 14.62], [3.03, 8.914, 10.249], [5.832, 3.065, 9.517], [5.257, 2.061, 11.885], [8.014, 2.541, 6.702], [8.266, 6.064, 8.37], [7.786, 5.682, 14.216], [0.682, 6.831, 7.245], [0.907, 7.991, 6.166], [0.727, 8.814, 11.442], [6.5, 1.002, 11.978], [1.533, 2.036, 8.063], [1.465, 1.165, 13.119], [8.243, 2.182, 8.273], [1.984, 5.438, 10.387], [2.145, 10.183, 7.085], [6.48, 2.259, 6.294], [1.838, 9.8, 10.852], [10.131, 0.107, 7.515], [10.202, 5.732, 6.589], [9.624, 2.118, 14.658], [7.892, 6.78, 5.876], [8.597, 5.654, 6.82], [3.987, 2.076, 7.103], [8.492, 9.428, 5.638], [9.675, 5.402, 10.538], [3.087, 5.549, 11.627], [3.947, 6.542, 9.17], [8.041, 3.452, 10.612], [5.31, 1.259, 6.735], [0.48, 10.253, 5.079], [3.485, 2.115, 9.824], [3.064, 2.584, 8.301], [1.178, 0.079, 9.625], [3.983, 6.939, 11.624], [2.675, 5.5, 8.936], [4.16, 7.766, 10.194], [8.787, 4.502, 11.561], [7.11, 2.566, 19.88], [1.037, 6.294, 15.252], [2.034, 9.25, 22.136], [0.67, 3.298, 16.543], [7.173, 9.393, 14.271], [9.346, 2.977, 18.962], [9.033, 9.25, 22.135], [3.909, 9.526, 18.284], [1.831, 6.591, 19.863], [3.785, 8.923, 23.949], [9.598, 0.317, 18.076], [8.947, 5.415, 18.067], [5.816, 5.209, 18.155], [2.03, 1.277, 21.935], [0.232, 4.211, 18.196], [5.343, 0.495, 17.985], [2.322, 8.154, 18.6], [5.533, 3.998, 22.135], [4.079, 2.55, 19.607], [9.034, 4.002, 22.138], [5.726, 6.561, 19.776], [3.865, 10.477, 20.257], [3.783, 1.231, 23.889], [0.282, 6.483, 23.9], [3.785, 10.362, 22.418], [0.242, 5.342, 20.231], [7.284, 6.482, 23.894], [2.035, 4.001, 22.133], [0.305, 0.317, 20.295], [7.302, 0.072, 20.296], [1.598, 5.797, 17.959], [5.621, 1.289, 19.878], [0.286, 3.672, 23.948], [2.491, 8.033, 14.235], [5.533, 7.777, 23.525], [0.283, 10.364, 22.419], [7.492, 3.987, 18.508], [7.282, 3.672, 23.95], [8.758, 9.648, 15.478], [0.283, 8.925, 23.948], [9.031, 1.278, 21.938], [3.718, 5.694, 20.119], [2.324, 7.429, 16.493], [7.278, 7.743, 19.974], [3.529, 9.093, 16.398], [8.915, 1.197, 19.771], [8.978, 6.814, 19.743], [9.033, 7.778, 23.525], [9.035, 6.529, 21.941], [3.785, 6.481, 23.897], [5.533, 2.526, 23.524], [5.531, 1.277, 21.938], [0.283, 1.231, 23.891], [2.285, 1.493, 19.818], [7.282, 8.923, 23.949], [10.408, 7.294, 13.252], [5.531, 6.525, 21.941], [5.062, 7.895, 18.404], [9.034, 2.526, 23.524], [2.033, 7.779, 23.529], [7.022, 2.599, 17.124], [7.357, 5.234, 20.261], [0.284, 5.116, 22.426], [5.534, 9.248, 22.133], [3.784, 5.115, 22.424], [7.284, 1.23, 23.896], [0.38, 9.3, 18.637], [7.284, 5.113, 22.423], [2.032, 6.529, 21.944], [2.034, 2.526, 23.521], [7.285, 10.364, 22.421], [3.783, 3.672, 23.948], [5.808, 0.53, 15.245], [0.51, 4.01, 14.556], [5.49, 8.404, 14.757], [2.408, 0.262, 12.059], [9.514, 7.492, 15.978], [3.645, 4.208, 17.959], [5.654, 1.669, 16.553], [0.265, 7.945, 20.172], [9.647, 8.348, 11.986], [3.906, 9.836, 14.31], [9.654, 3.516, 12.545], [7.742, 1.583, 12.891], [5.659, 6.712, 16.157], [1.778, 2.708, 13.294], [10.42, 0.97, 12.489], [2.077, 0.238, 18.29], [9.156, 5.246, 14.951], [9.326, 8.006, 18.116], [1.72, 3.21, 19.082], [4.267, 2.698, 16.596], [10.402, 0.546, 15.976]]}, "structure_after_r2SCAN": {"cell_angstrom": [10.5, 10.5, 29.0], "elements": "Si O O O O Si Si O O O Si O Si O O Si Si O Si Si O O O O O O O Si O O Si O O O O O O O Si O Si Si O O Si O Si O O O O Si O O O O Si O O O Si O O Si O O Si O O Si Si Si O O O O Hf O O Hf Hf O O O O O Hf O O O O O Hf O O O Hf O O O O O O Hf O O Hf Hf Hf O O O O O Hf O O Hf Hf Hf O O Hf O O Hf O O O O Hf Hf O O Hf O Hf O Hf Hf O Hf Hf O O Y O O Y Y Ge O Ge Y O O Y O O O O O O O Y", "tags": "111110100100100011010101010011010011110010011010100100100001111001011011112111211211121112121122212211112122121221111112222221212122112222122222111111111111111111111", "positions_angstrom": [[9.442, 1.836, 13.024], [8.668, 9.247, 12.705], [6.06, 10.075, 12.645], [6.638, 4.971, 14.795], [8.105, 5.339, 12.519], [1.683, 9.349, 5.773], [9.33, 6.566, 9.509], [3.358, 4.165, 8.369], [4.925, 0.256, 5.531], [8.843, 7.63, 10.613], [9.61, 0.079, 5.957], [5.833, 0.377, 7.997], [1.57, 6.804, 13.735], [0.012, 7.313, 8.649], [5.95, 8.423, 5.201], [5.747, 9.278, 8.267], [7.356, 2.338, 9.633], [4.172, 4.213, 11.363], [7.364, 8.308, 6.045], [4.697, 2.83, 10.657], [2.105, 6.207, 7.616], [2.239, 5.529, 12.931], [8.967, 1.576, 5.779], [1.872, 0.215, 14.424], [4.511, 8.769, 7.322], [5.524, 8.612, 9.741], [7.072, 8.589, 7.629], [4.584, 9.181, 5.728], [7.226, 0.907, 10.415], [1.004, 8.653, 16.492], [1.116, 0.447, 8.078], [3.965, 5.784, 16.282], [8.209, 4.13, 6.47], [3.106, 8.949, 5.05], [7.95, 7.149, 14.613], [3.05, 8.815, 10.098], [5.862, 2.995, 9.5], [5.347, 1.954, 11.858], [8.014, 2.541, 6.702], [8.266, 6.064, 8.37], [7.989, 5.522, 14.16], [0.682, 6.831, 7.245], [0.907, 7.991, 6.166], [0.853, 8.676, 11.4], [6.612, 0.906, 11.944], [1.533, 2.036, 8.063], [1.634, 1.026, 13.028], [8.243, 2.182, 8.273], [2.046, 5.42, 10.408], [2.145, 10.183, 7.085], [6.48, 2.259, 6.294], [1.905, 9.702, 10.773], [10.131, 0.107, 7.515], [10.202, 5.732, 6.589], [9.82, 1.962, 14.58], [7.892, 6.78, 5.876], [8.597, 5.654, 6.82], [3.987, 2.076, 7.103], [8.492, 9.428, 5.638], [9.781, 5.28, 10.429], [3.2, 5.478, 11.601], [4.004, 6.481, 9.125], [8.063, 3.397, 10.608], [5.31, 1.259, 6.735], [0.48, 10.253, 5.079], [3.506, 2.088, 9.813], [3.064, 2.584, 8.301], [1.183, 0.033, 9.613], [4.057, 6.893, 11.579], [2.675, 5.5, 8.936], [4.216, 7.706, 10.14], [8.931, 4.39, 11.498], [7.482, 2.31, 19.699], [1.219, 6.138, 15.211], [2.453, 8.962, 22.008], [1.008, 3.134, 16.409], [7.345, 9.243, 14.219], [9.711, 2.737, 18.806], [9.451, 8.962, 22.007], [4.28, 9.281, 18.153], [2.217, 6.355, 19.754], [4.203, 8.635, 23.821], [9.958, 0.086, 17.985], [9.336, 5.192, 17.945], [6.187, 4.974, 18.009], [2.449, 0.989, 21.807], [0.608, 3.98, 18.093], [5.724, 0.246, 17.848], [2.691, 7.927, 18.497], [5.952, 3.71, 22.007], [4.481, 2.287, 19.48], [9.453, 3.714, 22.01], [6.118, 6.289, 19.642], [4.276, 10.203, 20.13], [4.202, 0.943, 23.761], [0.701, 6.195, 23.771], [4.204, 10.074, 22.29], [0.65, 5.074, 20.122], [7.702, 6.194, 23.766], [2.453, 3.713, 22.005], [0.709, 0.066, 20.174], [7.709, -0.177, 20.17], [1.948, 5.584, 17.864], [6.017, 1.017, 19.753], [0.705, 3.384, 23.82], [2.661, 7.879, 14.162], [5.952, 7.489, 23.397], [0.701, 10.076, 22.291], [7.872, 3.755, 18.346], [7.701, 3.384, 23.822], [8.938, 9.436, 15.46], [0.701, 8.637, 23.82], [9.45, 0.99, 21.81], [4.114, 5.444, 19.982], [2.587, 7.207, 16.413], [7.669, 7.466, 19.878], [3.857, 8.832, 16.285], [9.298, 0.973, 19.657], [9.37, 6.553, 19.647], [9.451, 7.49, 23.397], [9.453, 6.241, 21.813], [4.204, 6.193, 23.769], [5.952, 2.238, 23.396], [5.95, 0.989, 21.81], [0.702, 0.943, 23.763], [2.692, 1.248, 19.692], [7.7, 8.635, 23.821], [10.554, 7.167, 13.234], [5.95, 6.237, 21.813], [5.434, 7.653, 18.302], [9.452, 2.238, 23.396], [2.451, 7.491, 23.4], [7.367, 2.377, 16.951], [7.753, 4.953, 20.122], [0.702, 4.828, 22.298], [5.953, 8.96, 22.005], [4.203, 4.827, 22.295], [7.703, 0.942, 23.767], [0.759, 9.078, 18.553], [7.703, 4.825, 22.295], [2.451, 6.241, 21.816], [2.452, 2.238, 23.393], [7.703, 10.076, 22.293], [4.202, 3.384, 23.82], [6.071, 0.306, 15.136], [0.708, 3.851, 14.454], [5.668, 8.197, 14.547], [2.557, 0.124, 11.96], [9.74, 7.305, 15.942], [4.002, 3.987, 17.853], [5.976, 1.449, 16.444], [0.67, 7.693, 20.088], [9.788, 8.225, 11.973], [4.094, 9.644, 14.194], [9.803, 3.371, 12.445], [7.882, 1.471, 12.838], [5.887, 6.553, 16.006], [1.96, 2.566, 13.178], [10.582, 0.84, 12.411], [2.481, -0.001, 18.178], [9.355, 5.073, 14.884], [9.699, 7.794, 18.072], [2.108, 2.956, 18.945], [4.59, 2.462, 16.502], [10.596, 0.317, 15.86]]}, "run_times": ["melt and quench of 2 cells with the learned potential PET-MAD, 64 runs (165 atoms): 2,286 to 6,324 s each on 4 vCPUs (AMD EPYC, Intel Xeon).", "r²SCAN relaxation, 128 runs (165 atoms): 93 to 1,275 s each on 16 vCPUs (AMD EPYC, Intel Xeon).", "HSE06 single point, 4 runs (165 atoms): 415 to 929 s each on 16 vCPUs (AMD EPYC, Intel Xeon)."]}